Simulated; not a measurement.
{"formula": "Cs3W2Cl9", "space_group": "P6_3/mmc", "property": "Bader charges", "method": {"name": "r²SCAN+U+rVV10 (U = 3 eV on W), with Bader's analysis of the density", "program": "our DFT code", "known_error": "In our tests on over 100 crystals, our DFT code's and VASP's mean charges of an element differed by 0.01 e in the median, and by about 0.3 e at most, in perchlorates, where our DFT code's match a calculation with all the electrons."}, "notes": ["A Bader charge is not an oxidation state: in a salt it's usually smaller, and in an alloy it also counts how the atoms share the space.", "Our own script averages the atoms' charges, and gives any maximum of the density on a bond between two like atoms of a non-metal or metalloid to those atoms.", "The values leave out spin–orbit coupling.", "The remaining notes are on the crystal's structure and ground state.", "The magnetic orders were compared without spin–orbit coupling, which is strong on W, and can change which is lowest.", "r²SCAN+U+rVV10 can choose the wrong magnetic order, or give one to a crystal that really has none."], "caution": "The crystal's structure or ground state is in some doubt; see the notes after the results.", "structure": {"cell": {"a": 7.236, "c": 17.91}, "sites": [["Cs", "2b", 0, 0, 0.25], ["Cs", "4f", "1/3", "2/3", 0.0742], ["W", "4f", "1/3", "2/3", 0.6653], ["Cl", "6h", 0.5043, 0.0086, 0.25], ["Cl", "12k", 0.1733, 0.3466, 0.5906]], "relaxed_in": "r²SCAN+U+rVV10 (U = 3 eV on W)", "starting_structure": "a measured one from the Crystallography Open Database"}, "values": {"mean_charges_e": {"Cs": 0.88, "W": 1.75, "Cl": -0.68}, "mean_basin_volumes_Å3": {"Cs": 35.8, "W": 14.5, "Cl": 29.8}}, "ground_state": {"method": "r²SCAN+U+rVV10", "program": "our DFT code", "energy_above_hull_meV_per_atom": 0, "magnetic_order": "antiferromagnetic"}, "notes_on_the_results": {"notes": ["The remaining notes are on the crystal's structure and ground state.", "The lowest calculated mixture of competing phases rests on the fitted energy of W, with which that metal's compounds are usually off by 0.1 eV for each of its atoms, and seldom by over 0.3. Alloys and other metal-rich compounds of W are left out in r²SCAN+U+rVV10, and one of them might lower the mixture.", "The ground state's band edges weren't searched for again with spin–orbit coupling, so its gap with that may be too wide.", "The gap in r²SCAN+U+rVV10 may be too narrow, but a U on Mo or W can also open a gap in a crystal that is really a metal.", "A U works against bonds between atoms of Mo or W, and favours moments in their place: in our tests with r²SCAN, it removed the pairs of MoO₂'s measured structure, and took the real La₂Mo₂O₇ from 9 to 67 meV per atom above the hull. Here such atoms have moments and lie near enough to bond, so those moments, the structure and any gap may be false, and the crystal may seem more stable than it is."]}, "run_times": {"this_property": ["Our DFT code, r²SCAN+U+rVV10 single point with Bader charges (56 atoms, 45 k-points, spin-polarised): 3.3 min on 16 vCPUs (AMD EPYC)."]}}